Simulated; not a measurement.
{"formula": "Ca3Se2S", "space_group": "P-3m1", "property": "band gap", "method": {"name": "HSE06, without phonons or spin–orbit coupling, but for the values that name the coupling", "program": "dft", "known_error": "In our tests on 150 semiconductors to which it gave 1 to 4 eV, HSE06 missed the measured gap by 0.3 eV on average, and was up to about 1 eV too narrow in ionic ones."}, "notes": ["The change that spin–orbit coupling makes to the gap is from HSE06 made self-consistent with it.", "In our tests on 16 gaps under 4 eV, HSE06 with the coupling was 0.2 eV narrower than measured on average, and it can be 1 eV narrower in an ionic crystal."], "values": {"band_gap_eV": 3.0, "gap_type": "indirect", "valence_top_at": "Γ", "conduction_bottom_at": "M", "least_direct_gap_eV": 3.95, "least_direct_gap_at": "M", "band_gap_with_spin_orbit_eV": 2.87, "least_direct_gap_with_spin_orbit_eV": 3.89}, "structure": {"cell": {"a": 4.122, "c": 10.1}, "sites": [["Ca", "1a", 0, 0, 0], ["Ca", "2d", "1/3", "2/3", 0.341], ["Se", "2d", "1/3", "2/3", 0.8296], ["S", "1b", 0, 0, 0.5]], "relaxed_in": "r²SCAN+rVV10", "starting_structure": "a calculated one from the Open Quantum Materials Database"}, "ground_state": {"method": "r²SCAN+rVV10", "program": "dft", "energy_above_hull_meV_per_atom": 6, "band_gap_eV": 2.45, "magnetic_order": "none"}, "run_times": {"this_property": ["HSE06 single point (6 atoms, 72 k-points): 10 s on 16 vCPUs (AMD EPYC).", "r²SCAN+SOC single point with band energies (6 atoms, 50 k-points, with a search for the band edges over many further k-points): 6 s on 16 vCPUs (AMD EPYC).", "HSE06+SOC single point (6 atoms, 72 k-points): 45 s on 16 vCPUs (AMD EPYC).", "r²SCAN single point, 2 runs (6 atoms): 5 s (72 k-points) and 7 s (243 k-points) on 4 vCPUs (AMD EPYC).", "r²SCAN single point with band energies, 2 runs (6 atoms, 72 k-points): 6 s (bands at 11 k-points) and 9 s (bands at 58 k-points) on 4 vCPUs (AMD EPYC).", "Together these used 18 vCPU-minutes."]}}